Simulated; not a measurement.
{"formula": "CsZn4Sb3", "space_group": "P4/mmm", "property": "band gap", "method": {"name": "HSE06, without phonons or spin–orbit coupling, but for the values that name the coupling", "program": "dft", "known_error": "In our tests HSE06 closed several narrow gaps, of up to 0.3 eV, and an optical one of 0.75 eV. A zero can also be false where the real crystal has a lower symmetry."}, "values": {"band_gap_eV": 0.0, "band_gap_with_spin_orbit_eV": 0.0}, "structure": {"cell": {"a": 4.41, "c": 11.195}, "sites": [["Cs", "1a", 0, 0, 0], ["Zn", "4i", 0, 0.5, 0.3464], ["Sb", "1b", 0, 0, 0.5], ["Sb", "2h", 0.5, 0.5, 0.2118]], "relaxed_in": "r²SCAN+rVV10", "starting_structure": "a calculated one, made by putting other elements into a structure from the Materials Project or the Crystallography Open Database and relaxing it with the learned potential PET-OMat"}, "ground_state": {"method": "r²SCAN+rVV10", "program": "dft", "energy_above_hull_meV_per_atom": 8, "band_gap_eV": 0.0, "band_gap_with_spin_orbit_eV": 0.0, "magnetic_order": "none"}, "notes_on_the_results": {"notes": ["The valence and conduction bands overlap, by at least 0.15 eV.", "When HSE06 is made self-consistent with spin–orbit coupling, any gap is still under 0.05 eV.", "The remaining notes are on the crystal's structure and ground state.", "An estimate puts this formula's other structure higher. It rests on a stored DFT result in the DFT code's r²SCAN, shifted by a fit to the scale of the DFT code's r²SCAN+rVV10. Only the shift depends on a structure that a learned potential relaxed.", "Spin–orbit coupling takes the ground state's density of states at the Fermi level from 0.13 to 0.08 per eV per atom."]}, "run_times": {"this_property": ["HSE06 single point with band energies (8 atoms, 72 k-points, bands at 4 k-points): 14 s on 16 vCPUs (AMD EPYC).", "HSE06+SOC single point with band energies (8 atoms, 72 k-points, bands at 2 k-points): 1.8 min on 32 vCPUs (Intel Xeon).", "Together these used 62 vCPU-minutes."]}}